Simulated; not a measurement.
{"formula": "Y2ZrIr3", "space_group": "P-3m1", "property": "plasma frequency and Fermi velocity", "method": {"name": "r²SCAN", "program": "The DFT code and BoltzTraP2 26.3.1", "known_error": "In our tests on 28 metals, its plasma frequencies missed the measured ones by 13% in the median and were mostly too high, most of all in the magnets Fe and FeSn, at 1.7 and 2.6 times the measured."}, "notes": ["BoltzTraP2 interpolated the bands from 553 irreducible k-points. The sums over the Fermi surface are at 300 K, without spin–orbit coupling. The plasma frequency is Drude's, unscreened. All electrons are taken to have one mean free path λ, which isn't calculated. Correlations that make electrons heavier are left out."], "caution": "The crystal's structure or ground state is in some doubt; see the notes after the results.", "values": {"plasma_frequency_eV": 5.08, "rms_fermi_velocity_1e5_m_per_s": 5.89, "resistivity_times_mean_free_path_1e-16_ohm_m2": 12.0, "lowest_plasma_frequency_eV": 5.02, "highest_plasma_frequency_eV": 5.11, "resistivity_times_mean_free_path_along_best_axis_1e-16_ohm_m2": 11.8, "resistivity_times_mean_free_path_along_worst_axis_1e-16_ohm_m2": 12.4}, "structure": {"cell": {"a": 4.753, "c": 5.909}, "sites": [["Y", "2d", "1/3", "2/3", 0.3378], ["Zr", "1a", 0, 0, 0], ["Ir", "1b", 0, 0, 0.5], ["Ir", "2d", "1/3", "2/3", 0.8593]], "relaxed_in": "r²SCAN", "starting_structure": "a calculated one from the Alexandria database"}, "ground_state": {"method": "r²SCAN", "program": "dft", "energy_above_hull_meV_per_atom": 65, "magnetic_order": "none"}, "notes_on_the_results": {"notes": ["The plasma frequency is 5.11 eV in the ab plane and 5.02 along c, with a root mean square of 5.08. On their own k-mesh, these sums have 0.55 states per eV and atom at the Fermi level.", "The resistivity times λ is 11.8 × 10⁻¹⁶ Ω m² in the ab plane and 12.4 along c, with a harmonic mean of 12.0.", "The remaining notes are on the crystal's structure and ground state.", "The crystal lies 65 meV per atom above another structure of this formula, one built by analogy with a form of Y₂MnIr₃, in space group P6_3/mmc."]}, "run_times": {"this_property": ["r²SCAN single point with band energies, 2 runs (6 atoms, 448 k-points): 20 s (bands at 94 k-points) and 23 s (bands at 210 k-points) on 4 vCPUs (Intel Xeon).", "r²SCAN single point with band energies, 3 runs (6 atoms, 448 k-points): from 8 s (bands at 320 k-points) to 13 s (bands at 553 k-points) on 16 vCPUs (Intel Xeon), summing to 31 s.", "BoltzTraP2, band interpolation and Boltzmann transport, 3 runs (6 atoms, 4 bands): from 5 s (94 irreducible k-points) to 10 s (553 irreducible k-points) on 4 vCPUs (AMD EPYC), summing to 23 s.", "Together these used 13 vCPU-minutes."]}}